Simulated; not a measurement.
{"formula": "BaPu(BO3)2", "space_group": "R-3", "property": "magnetic ground state among collinear orders", "method": {"name": "r²SCAN", "program": "dft", "known_error": "On compounds of Ce, Yb and the actinides in our tests, it told rightly whether a magnet has a net moment or is an antiferromagnet in 29 of 41, and gave moments to 30 of 43 that have no magnetic order."}, "notes": ["The moments are spins alone, and a site's is that within a sphere whose radius is about 0.4 of its atom's shortest bond.", "The values with spin–orbit coupling rest on a further run, with no atom moved and the spins started along c. All the others leave it out. A small change in an actinide's spin doesn't show that the coupling matters little.", "A partly filled 5f shell has several states in r²SCAN, and a calculation can end in one that is up to 0.1 eV per atom above the lowest, with another gap and another ranking of the magnetic orders.", "The moments on plutonium are the spins alone, without the orbital moment, which opposes the spin and is usually as large or larger. The real moments on plutonium, and their order, may be quite different, or they may vanish.", "r²SCAN puts the filled 5f levels of plutonium too high and the empty ones too low, so the real gap may be much wider than r²SCAN's, as it was by 1.5 to 2 eV in our tests of three dioxides."], "caution": "Some of these results are doubtful; see the notes after them.", "structure": {"cell": {"a": 5.261, "c": 17.935}, "sites": [["Ba", "3a", 0, 0, 0], ["Pu", "3b", 0, 0, 0.5], ["B", "6c", 0, 0, 0.2409], ["O", "18f", 0.0456, 0.4434, 0.9089]], "relaxed_in": "r²SCAN", "starting_structure": "a calculated one from the Alexandria database"}, "values": {"magnetic_order": "ferromagnetic", "kind_of_order_is_decided_in_this_method": false, "net_moment_μB_per_formula_unit": 4.0, "magnetisation_T": 0.33, "site_moments_μB": {"Pu": 3.61}, "with_spin_orbit": {"sizes_of_spin_moments_μB": {"Pu": 3.4}, "net_spin_moment_μB_per_formula_unit": 3.84}, "without_it_on_the_same_k_points": {"sizes_of_spin_moments_μB": {"Pu": 3.61}, "net_spin_moment_μB_per_formula_unit": 4.0}, "list_of_orders": [{"order": "parallel spins", "energy_meV_per_magnetic_atom": 0}, {"order": "spins opposed in none of the Pu–Pu pairs at 5.26 Å and all at 6.71 Å", "energy_meV_per_magnetic_atom": 0.1}, {"order": "spins opposed in 1/3 of the Pu–Pu pairs at 5.26 Å and 1/6 at 6.71 Å", "energy_meV_per_magnetic_atom": 1.5}, {"order": "spins opposed in 2/3 of the Pu–Pu pairs at 5.26 Å and 1/3 at 6.71 Å", "energy_meV_per_magnetic_atom": 3.1}]}, "ground_state": {"method": "r²SCAN", "program": "dft", "energy_above_hull_meV_per_atom": 57}, "notes_on_the_results": {"notes": ["By their coarse meshes of k-points, the list's energies can be several meV off.", "The magnetic order is undecided, since the lowest states are too close to rank with confidence. One of them has opposed spins and no net moment, and the values are for another.", "This is the lowest state found from five collinear starts. The list's distances and energies, per Pu, are from rougher runs with fewer k-points, on the structure relaxed from parallel spins. With the full k-points, and relaxed only where that promised a gain, the best other state lies within 0.1 meV per Pu of it. In the rougher runs, an opposed order at +1.5 meV per Pu has a gap in r²SCAN that is 0.12 eV wider than parallel spins'. The list leaves out further states, from +3.1 up."]}}